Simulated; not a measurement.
{"title": "The resistivity that dilute Cu adds to CoSi2", "method": "Plane-wave PAW DFT in our DFT code, at 570 eV with a Fermi–Dirac smearing of 0.1 eV. In a small cell of 81 sites, r²SCAN relaxed each defect from one or more shaken starts with no symmetry, and the lowest end was searched for lower electronic and magnetic states in each functional but LAK, which is run without spin, and only where r²SCAN finds no moment. A moment that gains under 0.01 eV is dropped. That form, and up to two within 0.2 eV of it, were then relaxed with their symmetry held in a large cell of 192 sites at the crystal's own lattice, which chose between them. The resistivity is that of a lone defect in the infinite metal, to all orders in the large cell's self-consistent potential (on 4×4×4 k-points), and is averaged over its equivalent sites and orientations. One at.% is one defect for each 100 of the crystal's atoms. Between the sites, a separate search in that small cell began from the host's own relaxed interstitials, with the guest in the place of a neighbouring host atom. Up to five of its lowest new ends were further starts, and were ranked in the large cell too. One is taken if it's lower by about 0.02 eV or more. PBEsol, RPBE and LAK take the same structure, scaled to their own volume of the crystal. It's the cold, dilute limit, with no phonons, clusters or Kondo effect, and with no spin–orbit coupling unless that is named.", "our tests": "In our r²SCAN tests on about ten symmetric defects in six good metals, a denser mesh or a smearing of 0.04 eV changed the resistivity by at most 2%, and a cell of half the size by at most 4% (or 5% for one very weak scatterer). On 28 impurities' places, about twice as many fresh starts of the same kinds found nothing lower by more than about 0.01 eV, but other kinds of start often did. The functionals' spread is no bound on the error. Every guest between the sites also had a separate search, which began with it in a host atom's place. That found a lower form for about one in twelve, all in compounds, and their records give that form or tell of it. About half of all the guests between the sites also had a wider search in VASP, which led to a form lower than ours for about 4% of them, so some of the rest probably have one too. Where H, B, C, N, O, F, P, S, Cl or Ar stands for a host atom, it was also searched from farther off that site. That found a lower form or pair at about one site in five, as their records say. Other guests had that search only in a few roomy hosts. About 600 of the searched sites also had a wider search in VASP, which led to a still lower form or pair at about 4% of them, so some of the rest probably have one too.", "lab check": "This method passed its lab check on elemental metals. The main method differed from the measured residual resistivities of 67 solutes and vacancies, in 12 elemental metals, by 30% on average, where our limit for passing is 35%. The 6 vacancies were off by a factor of 1.6 on average (5 too high), and the 12 solutes in cobalt by a factor of 1.6 on average (11 too low). The worst was a magnetic solute, too low by a factor of 4.9 in r²SCAN, but within a quarter in three other functionals. The main method differed from 6 less certain values, among them Ru's only two, by a factor of 2.3 on average. We found no measurement for Rh, Ir or a compound.", "host": {"formula": "CoSi2", "structure": "fluorite", "space group": "Fm-3m (225)", "a, b and c in r²SCAN, Å": [5.316, 5.316, 5.316]}, "defects": [{"defect": "Cu as an extra atom that has pushed Co off its site", "the added resistivity in the dilute limit, in µΩ·cm per at.%, as a mean over directions": {"r²SCAN": 9.96, "PBEsol": 10.1, "RPBE": 10.5, "LAK": 10.1}, "the methods' range, as % of their mean": 5, "that resistivity from the small cell, in r²SCAN": {"relaxed": 10.4}, "the relaxed defect, in r²SCAN": {"nearest atoms' distances from it, Å (and those of their sites in the perfect crystal)": ["4 Si at 2.39 (2.32)", "4 Si at 2.42 (2.29)", "1 Co at 2.54 (0.03)"], "largest move of a host atom, Å": 2.57, "its distance from the nearest site, which is Co's, Å": 0.03, "host atoms that moved over 1 Å": ["Co by 2.57 Å, to 2.25 Å from the nearest site, which is Si's"], "swelling of the crystal at a fixed number of sites, Å³, from the stress": 6.5, "Bader charge, e": -0.73, "host atoms' median Bader charges, e": {"Co": -1.16, "Si": 0.58}}, "search": {"starts": 2, "of which ended in this form": 1, "next lowest ends, in r²SCAN": [{"eV higher, in the large cell": 0.29, "nearest atoms": {"Si": 8, "Co": 6}, "shortest distance, Å": 2.47}]}, "doubts": ["Some of these results are doubtful; see the notes after them."], "notes_on_the_results": {"doubts": ["A host atom has moved 2.57 Å from its site, so the method is less reliable for it.", "In r²SCAN the pair of the guest and the pushed atom is hardly bound, if at all, as its energy is +0.14 eV against two separate defects, Cu on the Co site and an extra Co atom."]}}, {"defect": "Cu on the Co site", "the added resistivity in the dilute limit, in µΩ·cm per at.%, as a mean over directions": {"r²SCAN": 1.66, "PBEsol": 1.59, "RPBE": 1.74, "LAK": 1.87}, "the methods' range, as % of their mean": 16, "that resistivity from the small cell, in r²SCAN": {"relaxed": 1.68, "with the host's atoms left on their sites": 2.34}, "the relaxed defect, in r²SCAN": {"nearest atoms' distances from it, Å (and those of their sites in the perfect crystal)": ["8 Si at 2.38 (2.30)"], "largest move of a host atom, Å": 0.07, "swelling of the crystal at a fixed number of sites, Å³, from the stress": 3.3, "Bader charge, e": -0.86, "host atoms' median Bader charges, e": {"Co": -1.16, "Si": 0.58}}, "search": {"starts": 1}}, {"defect": "Cu on the Si site", "the added resistivity in the dilute limit, in µΩ·cm per at.%, as a mean over directions": {"r²SCAN": 18.6, "PBEsol": 17.7, "RPBE": 18.1, "LAK": 19.4}, "the methods' range, as % of their mean": 9, "that resistivity from the small cell, in r²SCAN": {"relaxed": 18.6, "with the host's atoms left on their sites": 18.8}, "the relaxed defect, in r²SCAN": {"nearest atoms' distances from it, Å (and those of their sites in the perfect crystal)": ["4 Co at 2.32 (2.30)", "6 Si at 2.67 (2.66)"], "largest move of a host atom, Å": 0.02, "swelling of the crystal at a fixed number of sites, Å³, from the stress": 1.5, "Bader charge, e": 0.09, "host atoms' median Bader charges, e": {"Co": -1.16, "Si": 0.58}}, "search": {"starts": 1}}], "where it sits": {"about": "Each place's energy over the lowest one's, in eV, with any host atom that it replaces returned to the crystal. Vibrations are left out, and this doesn't say how much dissolves. The energies depend on the host's chemical potentials, and are given at the two outer bounds, where one of its own point defects costs nothing. A compound that forms a second phase first can stop an eV or more short of either. A functional is left out if those defects lack it, or if in it they would form by themselves. A place that is lowest at both bounds is lowest at any composition, and otherwise these don't settle it.", "at the bound that is rich in Co": {"as an extra atom that has pushed Co off its site": {"r²SCAN": 0.14, "PBEsol": 0.13, "RPBE": 0.1}, "on the Co site": {"r²SCAN": 0.0, "PBEsol": 0.0, "RPBE": 0.0}, "on the Si site": {"r²SCAN": 0.89, "PBEsol": 0.97, "RPBE": 0.54}}, "at the bound that is rich in Si": {"as an extra atom that has pushed Co off its site": {"r²SCAN": 1.08, "PBEsol": 0.98, "RPBE": 1.01}, "on the Co site": {"r²SCAN": 0.0, "PBEsol": 0.0, "RPBE": 0.0}, "on the Si site": {"r²SCAN": 2.3, "PBEsol": 2.25, "RPBE": 1.9}}, "halfway between those": {"as an extra atom that has pushed Co off its site": {"r²SCAN": 0.61, "PBEsol": 0.55, "RPBE": 0.55}, "on the Co site": {"r²SCAN": 0.0, "PBEsol": 0.0, "RPBE": 0.0}, "on the Si site": {"r²SCAN": 1.6, "PBEsol": 1.61, "RPBE": 1.22}}}, "series": ["The resistivity of Cu between the sites in conductors for wiring", "The resistivity of foreign atoms between the sites of CoSi2", "The resistivity of Cu in place of an atom in conductors for wiring", "The resistivity of foreign atoms on the Co site of CoSi2", "The resistivity of foreign atoms on the Si site of CoSi2"], "structures, in r²SCAN": {"crystal": {"primitive vectors, Å": [[0.0, 2.658, 2.658], [2.658, 0.0, 2.658], [2.658, 2.658, 0.0]], "atoms, Å": ["Co 0 0 0", "Si 1.329 1.329 1.329", "Si 3.987 3.987 3.987"], "supercell, in primitive vectors": [[4, 0, 0], [0, 4, 0], [0, 0, 4]]}, "Cu as an extra atom that has pushed Co off its site": {"place in the crystal, Å": [2.658, 2.658, 0.028], "nearest atoms, from there": ["Cu 0 0 0", "Si -1.374 1.374 -1.389", "Si 1.374 -1.374 -1.389", "Si -1.374 -1.374 -1.389", "Si 1.374 1.374 -1.389", "Si -1.442 -1.442 1.3", "Si 1.442 1.442 1.3", "Si -1.442 1.442 1.3", "Si 1.442 -1.442 1.3", "Co 0 0 2.542", "Co 0 -2.586 2.631", "Co 2.586 0 2.631", "Co -2.586 0 2.631", "Co 0 2.586 2.631", "Co -2.647 0 -2.675", "Co 0 2.647 -2.675", "Co 0 -2.647 -2.675", "Co 2.647 0 -2.675", "Co -2.679 -2.679 -0.045", "Co 2.679 2.679 -0.045", "Co -2.679 2.679 -0.045", "Co 2.679 -2.679 -0.045"]}, "Cu on the Co site": {"place in the crystal, Å": [0.0, 0.0, 0.0], "nearest atoms, from there": ["Cu 0 0 0", "Si 1.372 1.372 1.372", "Si -1.372 -1.372 1.372", "Si -1.372 1.372 -1.372", "Si -1.372 1.372 1.372", "Si 1.372 -1.372 -1.372", "Si 1.372 -1.372 1.372", "Si 1.372 1.372 -1.372", "Si -1.372 -1.372 -1.372", "Co 2.654 2.654 0", "Co -2.654 -2.654 0", "Co 2.654 0 2.654", "Co 0 -2.654 2.654", "Co -2.654 0 -2.654", "Co 0 2.654 -2.654", "Co 0 2.654 2.654", "Co -2.654 0 2.654", "Co -2.654 2.654 0", "Co 0 -2.654 -2.654", "Co 2.654 0 -2.654", "Co 2.654 -2.654 0"]}, "Cu on the Si site": {"place in the crystal, Å": [1.329, 1.329, 1.329], "nearest atoms, from there": ["Cu 0 0 0", "Co -1.342 -1.342 -1.342", "Co 1.342 1.342 -1.342", "Co 1.342 -1.342 1.342", "Co -1.342 1.342 1.342", "Si 0 0 2.674", "Si 0 2.674 0", "Si -2.674 0 0", "Si 2.674 0 0", "Si 0 -2.674 0", "Si 0 0 -2.674", "Si 2.665 2.665 0.003", "Si -2.665 -2.665 0.003", "Si 2.665 0.003 2.665", "Si -0.003 -2.665 2.665", "Si -2.665 0.003 -2.665", "Si -0.003 2.665 -2.665", "Si 0.003 2.665 2.665", "Si -2.665 -0.003 2.665", "Si -2.665 2.665 -0.003", "Si 0.003 -2.665 -2.665", "Si 2.665 -0.003 -2.665", "Si 2.665 -2.665 -0.003"]}}, "run_times": ["r²SCAN relaxation of the perfect crystal in our DFT code (3 atoms): 4 s on 8 vCPUs (AMD EPYC).", "r²SCAN relaxations from several starts, without symmetry, in our DFT code, 4 runs (81 to 82 atoms): 281 to 611 s each on 16 vCPUs (AMD EPYC, AMD EPYC 9755).", "r²SCAN relaxation in our DFT code, 4 runs (192 to 193 atoms): 46 to 257 s each on 16 vCPUs (AMD EPYC, AMD EPYC 9755).", "r²SCAN search for lower electronic states in our DFT code, 3 runs (81 to 82 atoms): 234 to 499 s each on 16 vCPUs (AMD EPYC, AMD EPYC 9755).", "PBEsol stresses of the perfect crystal, for its volume, in our DFT code (3 atoms): 7 s on 8 vCPUs (AMD EPYC).", "PBEsol search for lower electronic states in our DFT code, 3 runs (81 to 82 atoms): 105 to 362 s each on 16 vCPUs (AMD EPYC, Intel Xeon Platinum 8488C).", "RPBE stresses of the perfect crystal, for its volume, in our DFT code (3 atoms): 8 s on 8 vCPUs (AMD EPYC).", "RPBE search for lower electronic states in our DFT code, 3 runs (81 to 82 atoms): 84 to 297 s each on 16 vCPUs (AMD EPYC, Intel Xeon).", "r²SCAN residual resistivity in our DFT code, 8 runs (81 to 193 atoms): 32 to 344 s each on 16 vCPUs (AMD EPYC, AMD EPYC 9755).", "PBEsol residual resistivity in our DFT code, 3 runs (192 to 193 atoms): 110 to 395 s each on 16 vCPUs (AMD EPYC, AMD EPYC 9755).", "RPBE residual resistivity in our DFT code, 3 runs (192 to 193 atoms): 136 to 472 s each on 16 vCPUs (AMD EPYC, AMD EPYC 9755).", "LAK stresses of the perfect crystal, for its volume, in our DFT code (3 atoms): 12 s on 8 vCPUs (AMD EPYC).", "LAK residual resistivity in our DFT code, 3 runs (192 to 193 atoms): 141 to 307 s each on 16 vCPUs (AMD EPYC).", "r²SCAN single point on the perfect supercell in our DFT code, 2 runs (81 to 192 atoms): 10 to 18 s each on 16 vCPUs (AMD EPYC).", "PBEsol single point on the perfect supercell in our DFT code (192 atoms): 19 s on 16 vCPUs (AMD EPYC).", "RPBE single point on the perfect supercell in our DFT code (192 atoms): 17 s on 16 vCPUs (AMD EPYC).", "r²SCAN stresses of the perfect crystal, for its volume, in our DFT code (3 atoms): 13 s on 8 vCPUs (AMD EPYC)."]}